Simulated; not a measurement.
{"formula": "C25H35NO4", "space_group": "P1", "property": "relaxed structure and formation energy", "method": {"name": "r²SCAN+rVV10", "program": "dft", "known_error": "On molecular and organic crystals with hydrogen in our tests, none with a Hubbard U, it put 14 formation energies 0.1 eV per atom below their measured enthalpies, and made volumes 5% too small, on average. Its competing phases and elements may have used any of our builds. Put on one zero, their energies agreed within 0.13 meV per atom in nine of ten, but about one magnetic run in fifty ended in another state."}, "notes": ["The hull is built from a list of measured and predicted phases of these elements, in the same method. Most of those were relaxed by a learned potential and then loosely by DFT, which in a few left the potential's cell as it was.", "The formation energy leaves out zero-point energy, which matters with so much hydrogen.", "The cohesive energy is relative to free atoms, and not to free molecules.", "An organic compound can lie far above the hull and still keep, since its bonds change only over high barriers.", "The groups are judged by their atoms' distances, and leave out bonds to metals.", "A label such as C1 counts that element's sites, in the structure's order.", "The formation energy is relative to graphite, H₂ molecules, O₂ molecules and N₂ molecules.", "Our list of phases has no other structure of this formula, so none was compared.", "In a crystal of molecules, the gap in r²SCAN+rVV10 was typically 35 to 45% narrower than by G₀W₀ in our tests."], "structure": {"cell": {"a": 7.763, "b": 7.785, "c": 9.89, "alpha": 91.95, "beta": 106.73, "gamma": 106.75}, "sites": [["C", "1a", 0, 0, 0], ["C", "1a", 0.0046, 0.0072, 0.1529], ["C", "1a", -0.0003, 0.026, 0.4339], ["C", "1a", 0.0232, 0.6363, 0.6418], ["C", "1a", 0.1345, 0.1498, 0.2535], ["C", "1a", 0.1327, 0.1581, 0.3936], ["C", "1a", 0.1085, 0.5339, 0.5577], ["C", "1a", 0.1301, 0.8963, 0.97], ["C", "1a", 0.1815, 0.7697, 0.7616], ["C", "1a", 0.2318, 0.6903, 0.1081], ["C", "1a", 0.2549, 0.6601, 0.502], ["C", "1a", 0.3378, 0.9775, 0.0577], ["C", "1a", 0.3376, 0.891, 0.7116], ["C", "1a", 0.3851, 0.2793, 0.9653], ["C", "1a", 0.3908, 0.8498, 0.1369], ["C", "1a", 0.4164, 0.7857, 0.6241], ["C", "1a", 0.5737, 0.4122, 0.9672], ["C", "1a", 0.5614, 0.9145, 0.5685], ["C", "1a", 0.6448, 0.2091, 0.1341], ["C", "1a", 0.7044, 0.4085, 0.1156], ["C", "1a", 0.6871, 0.4219, 0.5716], ["C", "1a", 0.8693, 0.509, 0.6943], ["C", "1a", 0.876, 0.8718, 0.1945], ["C", "1a", 0.8731, 0.8817, 0.334], ["C", "1a", 0.9355, 0.3643, 0.7752], ["H", "1a", -0.0046, 0.0348, 0.5425], ["H", "1a", -0.0041, 0.4412, 0.4698], ["H", "1a", 0.051, 0.1381, 0.9754], ["H", "1a", 0.066, 0.4232, 0.863], ["H", "1a", 0.1766, 0.4495, 0.6272], ["H", "1a", 0.2328, 0.2582, 0.2221], ["H", "1a", 0.2336, 0.2701, 0.4706], ["H", "1a", 0.1885, 0.7421, 0.4287], ["H", "1a", 0.2429, 0.6953, 0.8443], ["H", "1a", 0.2796, 0.9837, 0.6455], ["H", "1a", 0.3106, 0.3477, 1.0161], ["H", "1a", 0.2925, 0.2151, 0.8592], ["H", "1a", 0.3096, 0.5826, 0.4397], ["H", "1a", 0.4522, 0.9728, 0.8041], ["H", "1a", 0.4859, 0.7018, 0.6939], ["H", "1a", 0.5282, 0.861, 0.209], ["H", "1a", 0.4922, -0.0117, 0.4892], ["H", "1a", 0.5626, 0.5463, 0.9473], ["H", "1a", 0.5762, 0.3399, 0.6113], ["H", "1a", 0.6304, 0.8406, 0.5167], ["H", "1a", 0.6243, 0.3637, 0.8856], ["H", "1a", 0.6656, 0.184, 0.245], ["H", "1a", 0.634, 0.5238, 0.515], ["H", "1a", 0.6748, 0.4865, 0.1955], ["H", "1a", 0.6703, 1.0145, 0.6533], ["H", "1a", 0.7191, 0.1344, 0.0888], ["H", "1a", 0.7075, 0.332, 0.4944], ["H", "1a", 0.7709, 0.7759, 0.3646], ["H", "1a", 0.7755, 0.7625, 0.1153], ["H", "1a", 0.8545, 0.4616, 0.1261], ["H", "1a", 0.8216, 0.8866, 0.8176], ["H", "1a", 0.8295, 0.2875, 0.8213], ["H", "1a", 0.8365, 0.5927, 0.7686], ["H", "1a", 0.9583, 0.2673, 0.7049], ["H", "1a", 0.9552, 0.7188, 0.5703], ["O", "1a", 0.0762, 0.7196, 0.0105], ["O", "1a", 0.0973, 0.8849, 0.8227], ["O", "1a", 0.2142, 0.5436, 0.1507], ["O", "1a", 0.8122, 0.9139, 0.9109], ["N", "1a", 0.4425, 0.1437, 0.0526]], "relaxed_in": "r²SCAN+rVV10", "before_relaxation": {"source": "a measured one from the Crystallography Open Database", "space_group": "P1", "cell": {"a": 7.813, "b": 8.058, "c": 10.212, "alpha": 92.44, "beta": 105.51, "gamma": 106.03}, "sites": [["C", "1a", 0, 0, 0], ["C", "1a", 0.0002, 0.0131, 0.1468], ["C", "1a", 0.0025, 0.0473, 0.4202], ["C", "1a", 0.0377, 0.659, 0.6522], ["C", "1a", 0.1146, 0.1624, 0.237], ["C", "1a", 0.1147, 0.177, 0.3727], ["C", "1a", 0.1237, 0.5618, 0.5666], ["C", "1a", 0.1351, 0.905, 0.9737], ["C", "1a", 0.1938, 0.7849, 0.7673], ["C", "1a", 0.235, 0.7105, 0.1071], ["C", "1a", 0.2693, 0.6911, 0.5139], ["C", "1a", 0.3323, 0.9841, 0.0585], ["C", "1a", 0.3414, 0.9032, 0.7183], ["C", "1a", 0.3829, 0.2737, 0.9655], ["C", "1a", 0.3867, 0.8652, 0.1354], ["C", "1a", 0.4283, 0.807, 0.6339], ["C", "1a", 0.5695, 0.4069, 0.9768], ["C", "1a", 0.5731, 0.9316, 0.5812], ["C", "1a", 0.6265, 0.2152, 0.1413], ["C", "1a", 0.6873, 0.4008, 0.1153], ["C", "1a", 0.7068, 0.4535, 0.5766], ["C", "1a", 0.8826, 0.5317, 0.6987], ["C", "1a", 0.8903, 0.8836, 0.1978], ["C", "1a", 0.8896, 0.9015, 0.3337], ["C", "1a", 0.9446, 0.3892, 0.7719], ["H", "1a", 0.0037, 0.0576, 0.5115], ["H", "1a", 0.0262, 0.4892, 0.4891], ["H", "1a", 0.0349, 0.1176, 0.9739], ["H", "1a", 0.056, 0.4401, 0.8459], ["H", "1a", 0.1825, 0.4868, 0.622], ["H", "1a", 0.1912, 0.2517, 0.2054], ["H", "1a", 0.1915, 0.2766, 0.4315], ["H", "1a", 0.2096, 0.763, 0.4554], ["H", "1a", 0.2499, 0.7186, 0.8356], ["H", "1a", 0.2886, 0.9822, 0.6634], ["H", "1a", 0.3024, 0.3271, 0.9981], ["H", "1a", 0.3203, 0.2199, 0.8717], ["H", "1a", 0.3206, 0.6269, 0.4598], ["H", "1a", 0.439, 0.9727, 0.7971], ["H", "1a", 0.4885, 0.7329, 0.6915], ["H", "1a", 0.5038, 0.882, 0.1965], ["H", "1a", 0.5182, 0.0106, 0.53], ["H", "1a", 0.5561, 0.5222, 0.9669], ["H", "1a", 0.609, 0.3839, 0.609], ["H", "1a", 0.6159, 0.8661, 0.5229], ["H", "1a", 0.6223, 0.375, 0.9073], ["H", "1a", 0.6328, 0.2081, 0.237], ["H", "1a", 0.6681, 0.5458, 0.5332], ["H", "1a", 0.6689, 0.477, 0.1829], ["H", "1a", 0.6763, 0.9961, 0.6571], ["H", "1a", 0.7043, 0.1514, 0.1167], ["H", "1a", 0.7336, 0.3821, 0.5118], ["H", "1a", 0.8113, 0.8138, 0.3654], ["H", "1a", 0.8149, 0.7825, 0.1404], ["H", "1a", 0.8178, 0.4364, 0.1189], ["H", "1a", 0.8197, 0.9096, 0.8472], ["H", "1a", 0.8482, 0.3236, 0.8074], ["H", "1a", 0.8487, 0.5999, 0.764], ["H", "1a", 0.9686, 0.3133, 0.7085], ["H", "1a", 0.9776, 0.7307, 0.5918], ["O", "1a", 0.0846, 0.7321, 0.0111], ["O", "1a", 0.1041, 0.8918, 0.83], ["O", "1a", 0.2228, 0.5727, 0.1548], ["O", "1a", 0.8133, 0.908, 0.9207], ["N", "1a", 0.4367, 0.1459, 0.0552]]}}, "values": {"formation_energy_eV_per_atom": -0.206, "energy_above_hull_meV_per_atom": 133, "cohesive_energy_eV_per_atom": 4.68, "band_gap_eV": 3.69, "gap_is_direct": true, "least_direct_gap_eV": 3.69, "density_g_per_cm3": 1.26, "volume_Å3_per_atom": 8.36, "magnetic_order": "none", "covalent_groups_of_non_metals_per_formula_unit": {"C25H35NO4": 1}, "dimensions_of_bonding": 0, "is_polar": true, "nearest_neighbours_Å": {"H–O": 0.97, "C–H": 1.08, "C–O": 1.21, "C–N": 1.33, "C–C": 1.37}, "neighbours": {"C1 and C9": "1 H at 1.10 Å, 1 O at 1.42 to 1.46 Å and 2 C at 1.50 to 1.54 Å", "C2": "3 C (2 at 1.39 and 1 at 1.50 Å)", "C3, C5, C6, C15, C23 and C24": "1 H at 1.08 to 1.09 Å and 2 C at 1.37 to 1.43 Å (C–C–C 109 to 120°)", "C4, C16 and C22": "1 H at 1.10 Å and 3 C at 1.52 to 1.54 Å", "C7, C11, C13, C17 and C20": "2 H at 1.09 to 1.10 Å (106 to 109° apart) and 2 C at 1.52 to 1.53 Å (C–C–C 103 to 113°)", "C8": "2 O at 1.40 and 1.42 Å and 2 C at 1.52 and 1.54 Å", "C10": "2 O at 1.21 and 1.39 Å and 1 C at 1.43 Å", "C12": "1 N at 1.33 Å and 2 C at 1.37 and 1.52 Å", "C14 and C19": "2 H at 1.09 Å (108 to 109° apart), 1 N at 1.47 Å and 1 C at 1.52 Å (N–C–C 103 to 104°)", "C18, C21 and C25": "3 H at 1.09 Å and 1 C at 1.52 to 1.53 Å", "H1, H2, H3, H4, H5, H6, H7, H8, H9, H10, H11, H12, H13, H14, H15, H16, H17, H18, H19, H20, H21, H22, H23, H24, H25, H26, H27, H28, H29, H30, H32, H33, H34 and H35": "1 C at 1.08 to 1.10 Å", "H31": "1 O at 0.97 Å, facing 1 O at 2.13 Å (O–H···O 113°)", "O1 and O2": "2 C at 1.39 to 1.46 Å (110 to 117° apart)", "O3": "1 C at 1.21 Å", "O4": "1 H at 0.97 Å and 1 C at 1.42 Å", "N": "3 C (1 at 1.33 and 2 at 1.47 Å)"}, "lowest_mixture_of_other_formulas": [{"formula": "CH4", "space_group": "I-43m", "share_of_atoms": 0.462, "formation_energy_eV_per_atom": -0.258, "structure_is_from": "the Materials Project"}, {"formula": "C", "share_of_atoms": 0.292}, {"formula": "H2O", "space_group": "R-3", "share_of_atoms": 0.139, "formation_energy_eV_per_atom": -1.067, "structure_is_from": "the Materials Project"}, {"formula": "NH3·H2O", "space_group": "Pbca", "share_of_atoms": 0.108, "formation_energy_eV_per_atom": -0.675}], "energy_above_that_mixture_meV_per_atom": 133}, "measured": ["The calculation began from the structure of COD 2005071 (Alonso et al., Acta Crystallographica C, 1996, doi:10.1107/S0108270196001023)."], "notes_on_the_results": {"notes": ["DFT reaches this structure both by itself and after a learned potential has taken the relaxation's first steps. No distortion of lower symmetry was looked for, except any that an order of spins or orbitals brings, so the crystal may be unstable against one.", "Its volume ends 8% smaller than in the measured structure from which it began. The calculation leaves out thermal and zero-point expansion.", "The strongest bonds, judged by their lengths, form separate C₂₅H₃₅O₄N groups, and the shortest contact between those is H–H at 2.10 Å. Between atoms other than H it is C–O at 3.21 Å.", "No moments survive from a start with parallel spins.", "The band gap is direct, at the zone-boundary point k = (0, 0.5, −0.5). Here k is in the reciprocal axes of the conventional cell."]}, "run_times": {"relaxation_and_ground_state": ["The learned potential PET-MAD, first guess at the structure, which DFT may not use (65 atoms): 40 s on 4 vCPUs (Intel Xeon).", "r²SCAN+rVV10 single point, 2 runs (65 atoms, 18 k-points, spin-polarised): 22 to 24 s each on 16 vCPUs (AMD EPYC).", "r²SCAN+rVV10 relaxation, 3 runs (65 atoms): from 35 s (12 k-points, 13 steps) to 59 s (18 k-points, 13 steps) on 16 vCPUs (AMD EPYC), summing to 2.1 min.", "r²SCAN+rVV10 single point with band energies, 2 runs (65 atoms, 18 k-points): 30 s (bands at 47 k-points) and 58 s (bands at 106 k-points) on 16 vCPUs (AMD EPYC).", "Together these used 73 vCPU-minutes."]}}